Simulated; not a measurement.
{"formula": "GaAlO3", "space_group": "Pna2_1", "property": "point defect", "of": {"defect": "Al on Ga's site", "site": ["Ga", "4a", 0.1848, 0.8421, 0.1862]}, "method": {"name": "r²SCAN supercell at one k-point, searched from several starting structures in PBEsol, corrected for its size, and set against HSE06's band edges", "program": "VASP 6.6.1, with our DFT code for the band edges and the permittivity, and pydefect 0.10.1 for the correction"}, "notes": ["O₂ is taken as no richer than at 1000 K and 1 bar, and all else is at 0 K.", "An electron that might trap itself beside it wasn't sought. Only the nearest neighbours are listed, so longer bonds may be left out. HSE06 often makes so wide a gap too narrow, by a few tenths of an eV or, in the widest, by over 2 eV, so levels may lie further from one edge or both than is given, and one just inside the true gap may be missed. The edges' error also passes into the formation energies of charged states, and of those with a shallow or localised carrier.", "The remaining notes are on the crystal's structure and ground state.", "The gap in r²SCAN is typically 20 to 30% too narrow, by our tests."], "caution": "Some of these results are doubtful; see the notes after them.", "structure": {"cell": {"a": 4.94, "b": 8.513, "c": 9.063}, "sites": [["Ga", "4a", 0.1811, 0.1495, 0], ["Ga", "4a", 0.1848, 0.8421, 0.1862], ["Al", "4a", 0.1787, 0.4659, 0.2016], ["Al", "4a", 0.1888, 0.1576, 0.4093], ["O", "4a", 0.0175, 0.6793, 0.0592], ["O", "4a", 0.0301, 0.3359, 0.0597], ["O", "4a", 0.0372, 0.0126, 0.5605], ["O", "4a", 0.1491, 0.8308, 0.8223], ["O", "4a", 0.1511, 0.5073, 0.7909], ["O", "4a", 0.1685, 0.155, 0.7954]], "relaxed_in": "r²SCAN", "starting_structure": "a calculated one from the Materials Project"}, "values": {"host_band_gap_eV": 5.28, "stable_charges": [0], "transition_levels": [], "formation_energy_with_fermi_level_at_valence_band_top_eV": {"0": -0.16}, "formation_energy_with_fermi_level_in_mid_gap_eV": -0.16, "growth_for_these_energies": {"favours_the_defect": "most", "chemical_potentials_from_elements_at_0_K_eV": {"Al": -3.23, "Ga": -0.18}, "in_equilibrium_with": ["the phases into which the crystal would decompose, in its place", "solid Al₂O₃ from the Materials Project", "solid Ga₂O₃ from the Materials Project"]}}, "ground_state": {"method": "r²SCAN", "program": "our DFT code", "energy_above_hull_meV_per_atom": 30, "magnetic_order": "none"}, "notes_on_the_results": {"notes": ["Its formation energy is below zero at every Fermi level, so either the crystal takes up this defect in bulk, or a competing phase that would limit it isn't listed.", "Charges from +2 to −2 were calculated, in a supercell of 80 atoms whose images lie 9.8 Å apart. There, at one mean-value k-point, away from Γ, VASP relaxed 18 defect structures with PBEsol, and then, with r²SCAN, the best at each charge that the defect held. A relaxation stops, often at its first step in the second functional, once it is predicted to gain under 4 meV more in the first or 8 meV in the second, and that gain is counted. One that runs out of steps may have up to 50 meV left. The size correction (after Kumagai and Oba) uses a static permittivity of 13.6 to 15.5 by axis. Of two sites it is on the one that is lowest at a charge of 0, by 0.00 eV in PBEsol. Its other charges were started only there, and on another site its levels may differ.", "Aligned by the mean electrostatic potential, HSE06's valence-band top lies 0.87 eV below r²SCAN's, and its conduction-band bottom 0.26 eV above r²SCAN's, whose gap is 4.15 eV with the supercell's settings. Unless it is said below, a deep level stays put while those edges move, so its depth changes by that edge's shift.", "At a charge of 0, it has 6 O at 1.82 to 1.95 Å, where Ga had 6 O at 1.88 to 2.01 Å. At a charge of +1 the defect has the localised hole. 82% of its orbital is on one O. The O's 3 bonds to Al, of 1.80 to 1.85 Å, lengthen by between 0.14 and 0.18 Å.", "These energies put the crystal 30 meV per atom above its competing phases of other formulas, which is within the functional's error, so it is taken as level with them, which narrows the chemical potentials' range or fixes them.", "The following capture's numbers are only for information, and aren't settled, since the energy of one of its two charges isn't. At a charge of +1 the defect can capture an electron from the conduction-band bottom, which frees 3.98 eV. The atoms then move, by 2.0 amu^½ Å in mass-weighted distance, and give 1.46 eV to phonons, so the emission peaks at 2.52 eV. Of that relaxation, 0.44 eV is the correction for the cell's size, mostly for the ions' polarisation beyond it. The motion and its forces are only those within the cell. By the forces that set off that motion, the phonons' mean energy is 67 meV, and so the Huang–Rhys factor is 22. That makes the band 0.74 eV wide at half its height in the cold, and 0.79 eV at 300 K. The two states' parabolas cross 1.1 eV up, which is the classical barrier to capture without light. Any error in HSE06's gap passes into these energies.", "A hole traps itself beside it by 1.30 eV, and in the perfect crystal by 1.29 eV, so the defect hardly binds it, and the energy and levels at a charge of +1 aren't counted.", "These numbers aren't settled, and are only for information. With the Fermi level at the valence-band top, the formation energy came out at −0.11 eV at a charge of +2 and −1.46 eV at +1. A localised carrier's energy is from an orbital of the distorted cell without it, and moves with its band edge from r²SCAN to HSE06. Counted from the valence-band top, the runs put the level (+1/0) at 1.30 eV.", "Another form of this crystal is 3 meV per atom lower, so this one may be unstable to a distortion that this supercell can't hold."], "on_the_method": {"known_error": "This sort of defect wasn't checked systematically, but donors' levels deeper than 0.1 eV were 0.4 eV from measured ones on average, and anion vacancies' 0.6 eV; formation energies were 0.5 eV off for Schottky and Frenkel pairs, nearly all in halides, and a like calculation of neutral oxygen vacancies was 0.8 eV off."}}, "run_times": {"this_property": ["Our DFT code, r²SCAN single point (40 atoms, 24 k-points): 20 s on 4 vCPUs (AMD EPYC).", "Our DFT code, HSE06 single point with band energies (40 atoms, 16 k-points, bands at 1 k-point): 2.2 min on 16 vCPUs (AMD EPYC).", "Our DFT code, r²SCAN single point with band energies (40 atoms, 54 k-points, bands at 4 k-points): 14 s on 16 vCPUs (AMD EPYC).", "Our DFT code, r²SCAN DFPT Γ-point phonons, permittivity and Born charges with their ground state (40 atoms, 24 k-points, further k-points of its own for the field's response): 2.5 min on 16 vCPUs (AMD EPYC).", "pydefect, finite-size charge corrections, 20 runs: 2 to 4 s each on 4 vCPUs (AMD EPYC), summing to 57 s.", "Its runs, timed or not, include those on the perfect crystal, and any on an element, but not those behind its hull of competing phases."]}}